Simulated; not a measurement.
{"formula": "SrSnO3", "space_group": "R-3", "property": "electronic permittivity and Born charges", "method": {"name": "HSE06 perturbation theory, with the ions held, on the structure from r²SCAN", "program": "dft", "known_error": "In our tests of HSE06 on 19 crystals without moments, the electronic permittivity was typically 2% from the measured one, and at worst 35% too low."}, "notes": ["The indices and the reflectance, at normal incidence, hold well below the gap and above the vibrations, and the polarisability is by Clausius and Mossotti's relation. A single permittivity is a mean over directions, and the single index and the reflectance follow from the mean electronic permittivity. The principal indices are listed lowest first, and the birefringence is their spread.", "Tensors have x along a and y in the plane of a and b, and a Born tensor is that of the atom at its site's listed position, with a row for each direction of the field.", "The structure's stability wasn't tested in HSE06.", "The values leave out spin–orbit coupling.", "The remaining notes are on the crystal's structure and ground state.", "The gap in r²SCAN is typically 20 to 30% too narrow, by our tests."], "caution": "Some of these results are doubtful; see the notes after them.", "structure": {"cell": {"a": 5.609, "c": 16.193}, "sites": [["Sr", "6c", 0, 0, 0.1337], ["Sn", "6c", 0, 0, 0.3421], ["O", "18f", 0.0144, 0.402, 0.9272]], "relaxed_in": "r²SCAN", "starting_structure": "a calculated one from the Open Quantum Materials Database"}, "values": {"electronic_permittivity": 3.41, "refractive_index": 1.85, "principal_refractive_indices": [1.795, 1.872, 1.872], "birefringence": 0.077, "reflectance_below_the_gap": 0.089, "electronic_polarisability_Å3_per_formula_unit": 7.82, "electronic_permittivity_tensor": [[3.51, 0, 0], [0, 3.51, 0], [0, 0, 3.22]], "born_charges_e": [{"site": "Sr", "mean": 2.55, "tensor": [[2.48, 0.04, 0], [-0.04, 2.48, 0], [0, 0, 2.69]]}, {"site": "Sn", "mean": 3.83, "tensor": [[4.16, -0.03, 0], [0.03, 4.16, 0], [0, 0, 3.17]]}, {"site": "O", "mean": -2.13, "tensor": [[-2.33, -0.29, 0.3], [-0.28, -2.1, -0.2], [0.34, -0.26, -1.96]]}]}, "ground_state": {"method": "r²SCAN", "program": "dft", "energy_above_hull_meV_per_atom": 64, "magnetic_order": "none"}, "notes_on_the_results": {"notes": ["Those differ slightly, which adds to the error of any difference between the runs, and can by itself fail a check.", "The field's first k-mesh was too coarse, so HSE06's response is from a finer one.", "The remaining notes are on the crystal's structure and ground state.", "The crystal lies 64 meV per atom above another structure of this formula, a measured one (COD 9014162) in space group Pnma."]}, "run_times": {"this_property": ["HSE06 single point (10 atoms, 16 k-points): 7 s on 16 vCPUs (Intel Xeon).", "HSE06 DFPT permittivity and Born charges with their ground state (10 atoms, 16 k-points): 2.6 min on 16 vCPUs (Intel Xeon).", "HSE06 DFPT permittivity and Born charges with their ground state (10 atoms, 4×4×4 k-mesh, further k-points of its own for the field's response): 50 s on 16 vCPUs (Intel Xeon).", "Together these used 57 vCPU-minutes."]}}